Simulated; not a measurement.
{"formula": "RbAuUTe3", "space_group": "Cmcm", "property": "lattice thermal conductivity", "of": {"temperature_K": 600}, "method": {"name": "the phonons' Boltzmann equation with three-phonon, four-phonon and isotope scattering but none by spins, and wave-like tunnelling between branches, on forces from r²SCAN+rVV10", "program": "The DFT code, phono3py 4.13 and FourPhonon 1.3, with our own scripts for the force constants", "known_error": "Our test against measurement left out runs that failed such a check."}, "notes": ["The crystal is taken as perfectly ordered, and any mixing of its elements on one kind of site, as in a solid solution, would usually lower the conductivity, and greatly if their masses differ widely.", "The forces are those of the antiferromagnetic state that was calculated, at 0 K. Heat that the spins carry is left out, and so is their scattering of phonons. That scattering would lower the lattice's part, above all where the spins are disordered. In our test at 300 K, MnF₂, MnO and MnTe, and NiO and Fe₂O₃ with a U, came out at 0.7 to 1.4 times their measured conductivities, but Cr₂O₃ at 3.4 times.", "An element's sites are numbered in the order in which the structure lists them.", "Wavevectors q are in the reciprocal axes of the conventional cell. After ≡ comes the shortest equivalent one.", "The vibrations are calculated without spin–orbit coupling, which can shift them with such heavy atoms.", "The remaining notes are on the crystal's structure and ground state.", "A partly filled 5f shell has several states in r²SCAN, and a calculation can end in one that is up to 0.1 eV per atom above the lowest, with another gap and another ranking of the magnetic orders.", "The ground state's moments on uranium are the spins alone, without the orbital moments that spin–orbit coupling brings. The real moments on uranium, and their order, may be quite different, or they may vanish.", "Without spin–orbit coupling, a narrow gap in r²SCAN+rVV10 of a compound of Sb, Te, Hg or Tl can be too wide as well as too narrow.", "With spin–orbit coupling a gap in r²SCAN+rVV10 is usually too narrow, so it needn't be nearer the real one than the gap without.", "r²SCAN+rVV10 can choose the wrong magnetic order, or give one to a crystal that really has none."], "caution": "Some of these results are doubtful; see the notes after them.", "values": {"conductivity_W_per_m_K": null}, "structure": {"cell": {"a": 4.383, "b": 16.024, "c": 11.392}, "sites": [["Rb", "4c", 0, 0.2474, 0.25], ["Au", "4c", 0, 0.538, 0.25], ["U", "4a", 0, 0, 0], ["Te", "4c", 0, 0.9299, 0.25], ["Te", "8f", 0, 0.3678, 0.5498]], "relaxed_in": "r²SCAN+rVV10", "starting_structure": "a calculated one from the Materials Project"}, "ground_state": {"method": "r²SCAN+rVV10", "program": "dft", "energy_above_hull_meV_per_atom": 0, "magnetic_order": "antiferromagnetic", "kind_of_order_is_decided_in_this_method": false}, "notes_on_the_results": {"notes": ["The conductivity isn't settled, since the fitted force constants miss the harmonic forces by 5.5%, where the limit is 5%. That is a failure of the fit, which in a magnet or a metal can come of the electrons changing their state as the atoms move.", "In displacements as large as thermal motion's at 600 K the cubic forces are 37.2% of the harmonic ones, and we trust force constants of the lattice at rest only up to 30%. Its phonons' widths are on average 10.6% of their frequencies, where we trust this perturbation theory only up to 8%. The solution itself came to 0.41 W/(m K), as a mean over directions. That and the figures below may be far off, and count as no values. In our tests, crystals that were too anharmonic mostly came out at 0.4 to 0.9 times their measured conductivities, but CuI at 4 times. The force constants were fitted to the forces in 56 randomly displaced supercells, with Born charges found by perturbation theory with PBEsol+U, on the crystal as relaxed in that, with a U of 4 eV on uranium.", "By direction, the solution came to 0.54 W/(m K) along a, 0.23 along b and 0.48 along c.", "The heat capacity is 1.24 MJ/(m³ K). In displacements as large as classical thermal motion's, the cubic forces are 37% of the harmonic ones. The strongest bonds set that figure, which says little of a loosely held atom. Over all the modes, most of which carry little heat, the phonons' widths are on average 10.6% of their frequencies. Four-phonon collisions make 19% of the scattering of those that carry the heat.", "Half of the heat is carried by phonons below 21 cm⁻¹, and nine tenths below 69, in a spectrum that reaches 155. Half is carried by free paths of over 8.8 nm, in modes that hold 0.89% of the heat capacity. Half is carried by phonons that are faster than 1.3 km/s, and half by those that live longer than 6.5 ps. These medians follow whichever modes still carry the heat, so more scattering can raise them. Those figures are of the mean over directions. In the worst one, half of the heat is carried by modes that hold 0.08% of the heat capacity, and the carriers' velocities have a median component that way of 0.96 km/s, and their lifetimes a median of 18 ps. In the best, those are 0.83%, 0.96 km/s and 5.5 ps.", "By frequency, in steps of 10 cm⁻¹ from zero, the shares of the heat are 14, 32, 22, 7, 4, 7, 5, 2, 2 and 2%, with 4% above 100. By branch, counted from the lowest at each wavevector, the first 6 carry 21, 23, 23, 1, 2 and 1%, and the other 30 together 27%.", "These are the 8 modes with the largest shares of the heat on this mesh of 750 wavevectors, each with its number of equivalent wavevectors, its frequency, speed and lifetime, and their joint share: branch 3 at q = (0, 1/5, 0), ×2, 8 cm⁻¹, 2.0 km/s, 86 ps, 4.2%; branch 3 at q = (1/15, 0, 0), ×2, 14 cm⁻¹, 2.6 km/s, 33 ps, 4.0%; branch 3 at q = (0, 1/5, 1/5), ×4, 19 cm⁻¹, 2.7 km/s, 11 ps, 2.7%; branch 3 at q = (0, 0, 1/5), ×2, 19 cm⁻¹, 2.8 km/s, 15 ps, 2.6%; branch 3 at q = (1/15, 1/5, 0), ×4, 17 cm⁻¹, 2.4 km/s, 14 ps, 2.2%; branch 2 at q = (1/15, 1/5, 1/5), ×8, 16 cm⁻¹, 1.7 km/s, 13 ps, 2.1%; branch 2 at q = (1/15, 0, 1/5), ×4, 15 cm⁻¹, 1.8 km/s, 20 ps, 2.0%; branch 2 at q = (1/15, 1/5, 0), ×4, 8 cm⁻¹, 1.2 km/s, 41 ps, 1.6%. The modes nearest Γ also stand for the longer waves that the mesh misses, so their shares, and those of the lowest frequencies, depend on the mesh. The four-phonon rates are sampled at random, so the lifetime and share of a mode that is scattered mostly that way can be far off.", "It would be 20% higher without four-phonon scattering, the same with one isotope of each element, and the same by relaxation times, which treat every collision as resisting the flow. Tunnelling between modes gives 28% of it, or 0.12 W/(m K), which is left out of the shares of the heat above. Our own correction for the longest sound waves, which phono3py's mesh samples poorly, gives 9% of the conductivity. In grains of 100 nm, whose walls scatter every phonon, it is 0.37 W/(m K), or 90% as much. That includes 0.12 W/(m K) of tunnelling, which was calculated again with the walls' scattering added to the modes' widths. Of the heat in those grains, tunnelling aside, half is carried below 22 cm⁻¹ and nine tenths below 77, and the lowest three branches carry 62%. With tunnelling, the conductivity within such a grain is 0.48 W/(m K) along a, 0.18 along b and 0.43 along c. Tunnelling isn't calculated again for the mean values without four-phonon scattering and with one isotope of each element, but is held at 0.12 W/(m K).", "By the fitted force constants, the lowest optical mode at Γ is 24 cm⁻¹, moving the atoms mostly along a, with 80% of its kinetic energy on Au and 18% on Te (17% on Te1); and the lowest mode of the waves that double the cell, at the zone-boundary point q = (1, 0, 0) ≡ (0, 1, 0), is 16 cm⁻¹, moving the atoms mostly along c, with 43% of its kinetic energy on Te (23% on Te2 and 20% on Te1), 37% on U and 17% on Au. Under 40 cm⁻¹ the fit can be off by tens of cm⁻¹, and can hide a weak instability. A mode can be low because its atoms are heavy, so these shares needn't show which atom is held most loosely.", "At 600 K its phonons are strongly damped. Heat then also shifts their frequencies, which is left out, and can change the value by a third or more.", "Its stability wasn't tested further by a spectrum from frozen waves.", "The remaining notes are on the crystal's structure and ground state.", "The magnetic order is undecided, since the lowest states are too close to rank with confidence."]}, "run_times": {"this_property": ["Drawing of randomly displaced supercells: 1 s on 4 vCPUs (AMD EPYC).", "r²SCAN+rVV10 single point, 29 runs (spin-polarised): from 5.5 min (72 atoms, 2×2×2 k-mesh) to 75 min (72 atoms, 32 k-points) on 16 vCPUs, summing to 15 h.", "r²SCAN+rVV10 single point, 32 runs (spin-polarised): from 11 min (96 atoms, 12 k-points) to 85 min (120 atoms, 18 k-points) on 32 vCPUs, summing to 18 h.", "r²SCAN+rVV10 single point, with its SCF unconverged, 2 runs (120 atoms, 12 k-points, spin-polarised): 2.9 to 5.2 h each on 32 vCPUs (Intel Xeon).", "r²SCAN+rVV10 single point, out of memory (120 atoms, 12 k-points, spin-polarised): 3 s on 32 vCPUs (AMD EPYC).", "PBEsol+U single point, 4 runs (24 atoms, spin-polarised): from 19 s (8 k-points, light settings) to 5.7 min (12 k-points) on 4 vCPUs (AMD EPYC), summing to 9.0 min.", "PBEsol+U single point, 3 runs (24 atoms, spin-polarised): from 40 s (8 k-points, light settings) to 95 s (64 k-points) on 16 vCPUs (AMD EPYC), summing to 3.5 min.", "PBEsol+U search for the lowest filling of the orbitals, 2 runs (24 atoms, 4 k-points, spin-polarised, light settings): 2.4 to 7.1 min each on 4 vCPUs (AMD EPYC).", "PBEsol+U relaxation (24 atoms, 32 k-points, spin-polarised, 7 steps): 5.0 min on 16 vCPUs (AMD EPYC).", "PBEsol+U single point with band energies, 2 runs (24 atoms, 60 k-points, spin-polarised): 80 s (bands at 65 k-points) and 86 s (bands at 38 k-points) on 16 vCPUs (AMD EPYC).", "PBEsol+U DFPT permittivity and Born charges with their ground state (24 atoms, 60 k-points, spin-polarised): 30 min on 32 vCPUs (AMD EPYC).", "phono3py and FourPhonon, phonon Boltzmann transport with three-phonon scattering and randomly sampled four-phonon processes, after a fit of force constants to given forces (12 atoms, 750 three-phonon q-points): 3.2 min on 16 vCPUs (AMD EPYC).", "Together these used 1099 vCPU-hours."]}}